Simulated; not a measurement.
{"formula": "Fe2B", "space_group": "I4/mcm", "property": "relaxed structure and ground state", "method": {"name": "PBE", "program": "VASP 6.6.1", "in_general": "The crystal is relaxed with density functional theory in VASP, a plane-wave PAW code, using PBE, a GGA functional, with spin. DFT starts from a learned potential's guess (PET-MAD or PET-OMat) where that lies near the starting structure, and from the starting structure too where the guess goes far. A few collinear magnetic orders are tried wherever a moment survives, and the relaxation keeps the starting symmetry unless such an order lowers it. All this is at 0 K, for perfectly ordered crystals, without zero-point energy, spin–orbit coupling, a Hubbard U or long-range dispersion forces. VASP gives the energies, forces and stresses, and our own optimiser moves the atoms and the cell, with the stress corrected for the finite cutoff."}, "structure": {"cell": {"a": 5.053, "c": 4.231}, "sites": [["Fe", "8h", 0.1666, 0.6666, 0], ["B", "4a", 0, 0, 0.25]], "relaxed_in": "PBE", "starting_structure": "a measured one from the Crystallography Open Database", "before_relaxation": {"space_group": "I4/mcm", "cell": {"a": 5.109, "c": 4.249}, "sites": [["Fe", "8h", 0.1661, 0.6661, 0], ["B", "4a", 0, 0, 0.25]]}}, "values": {"volume_Å3_per_atom": 9.0, "density_g_per_cm3": 7.53, "formation_energy_eV_per_atom": -0.311, "band_gap_eV": 0.0, "magnetic_order": "ferromagnetic", "net_spin_moment_μB_per_formula_unit": 3.67, "largest_atomic_spin_moment_μB": 1.88}, "measured": ["Measured at an unlisted temperature: a = 5.109 Å and c = 4.249 Å (Anisotropy in single-crystal refractory compounds, Proceedings of an international symposium 1, 3, 1968; COD 1511153). The relaxed volume is 2.6% smaller. In the measured cell, the relaxed fractional coordinates put every atom within 0.01 Å of its measured place."], "notes_on_the_results": {"notes": ["Relaxed Fe₂B: space group I4/mcm, 6 atoms in the primitive cell, 9.00 Å³ per atom, 7.53 g/cm³", "Neighbours: Fe has 4 B at 2.16 Å and 11 Fe at 2.38 to 2.70 Å. B has 2 B at 2.12 Å and 8 Fe at 2.16 Å.", "Formation energy: −0.311 eV per atom, from ferromagnetic bcc Fe (space group Im-3m) and α-rhombohedral B (space group R-3m).", "Magnetism: ferromagnetic, with a net moment of 3.67 μB per formula unit (μ₀M = 1.583 T). The moments within atomic spheres, whose radii are about 0.4 of each atom's shortest bond and so grow with it, are Fe 1.88, B −0.12 μB.", "This is the lowest state found from 15 collinear starts. On the structure relaxed from parallel spins, rougher runs with fewer k-points give the states these energies in meV per Fe, by the share of Fe–Fe pairs that are opposed: parallel, 0; none at 2.38 Å, half at 2.43 Å, none at 2.66 Å and none at 3.77 Å, +79; none at 2.38 Å, half at 2.43 Å, half at 2.66 Å and all at 3.77 Å, +101; none at 2.38 Å, none at 2.43 Å and all at 3.77 Å (1.9 μB on only half of the Fe), +102; all at 2.38 Å, none at 2.43 Å, half at 2.66 Å and all at 3.77 Å, +135. With each relaxed and with the full k-points, the best other state of short period lies 86 meV per Fe higher. An order that turns over less often, as with two layers up and two down, or unevenly, as with one spin in four, lies closer to parallel spins, at +79 meV per Fe in the rougher runs, but isn't counted as the best other state. The list leaves out further states, from +151 up.", "Band gap (PBE): none, so it is a metal. The density of states at the Fermi level, averaged over about 0.1 eV, is 0.76 per eV per atom. Its spin polarisation is 21%, in favour of the minority spin."]}, "run_times": {"this_calculation": ["VASP, PBE single point, 18 runs: from 20 s (6 atoms, 8×8×8 k-mesh, light settings) to 20 min (12 atoms, 256 k-points, spin-polarised, light settings) on 16 vCPUs, summing to 54 min.", "VASP, PBE single point (24 atoms, 128 k-points, spin-polarised, light settings): 4.7 min on 32 vCPUs (AMD EPYC).", "The learned potential PET-OMat, finite-difference Hessian to precondition DFT's relaxation, 3 runs: from 8 s (6 atoms) to 11 s (12 atoms) on 4 vCPUs (AMD EPYC), summing to 29 s.", "VASP, PBE relaxation, 3 runs (spin-polarised, 3 steps): from 85 s (6 atoms, 7×7×7 k-mesh) to 9.2 min (12 atoms, 180 k-points) on 16 vCPUs (AMD EPYC), summing to 18 min.", "VASP, PBE single point with band energies (6 atoms, 864 k-points, bands at 216 k-points, spin-polarised): 2.4 min on 16 vCPUs (AMD EPYC).", "Together these used 22 vCPU-hours."]}}